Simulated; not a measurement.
{"formula": "Rb2Zn5As4", "space_group": "Cmcm", "property": "relaxed structure and formation energy", "method": {"name": "r²SCAN", "program": "dft", "known_error": "On compounds other than oxides and halides in our tests, it missed measured formation enthalpies by 0.06 eV per atom and volumes by 1.6% on average. Its competing phases and elements may have used one too. Put on one zero, their energies agreed within 0.13 meV per atom in nine of ten, but about one magnetic run in fifty ended in another state."}, "notes": ["A learned potential took the relaxation's first steps, and DFT finished it. No distortion of lower symmetry was looked for, except any that an order of spins or orbitals brings, so the crystal may be unstable against one.", "The hull is built from a list of measured and predicted phases of these elements, in the same method. Most of those were relaxed by a learned potential and then loosely by DFT, which in a few left the potential's cell as it was.", "A label such as Zn1 counts that element's sites, in the structure's order.", "The formation energy is relative to bcc Rb, hcp Zn and black As (not its usual form).", "Our list of phases has no other structure of this formula, so none was compared."], "caution": "Some of these results are doubtful; see the notes after them.", "values": {"formation_energy_eV_per_atom": -0.439, "energy_above_hull_meV_per_atom": 4, "cohesive_energy_eV_per_atom": 2.29, "band_gap_eV": 0.56, "gap_is_direct": false, "least_direct_gap_eV": 1.02, "density_g_per_cm3": 5.45, "volume_Å3_per_atom": 22.09, "magnetic_order": "none", "dimensions_of_bonding": 3, "is_polar": false, "nearest_neighbours_Å": {"Zn–As": 2.48, "Rb–As": 3.43}, "neighbours": {"Rb": "8 As at 3.43 to 3.82 Å, 6 Zn (2 at 3.45, 2 at 3.70 and 2 at 3.74 Å) and 2 Rb at 3.63 Å [RbAs₈ square antiprism]", "Zn1": "4 As (2 at 2.55 and 2 at 2.61 Å) and 4 Zn (2 at 3.02 and 2 at 3.14 Å)", "Zn2": "4 As (1 at 2.48, 2 at 2.57 and 1 at 2.66 Å) and 3 Zn (1 at 3.02 and 2 at 3.05 Å) [ZnAs₄, with angles of 90, 98, 108 and 126°]", "Zn3": "4 As (1 at 2.49, 2 at 2.54 and 1 at 2.66 Å) and 3 Zn (2 at 3.05 and 1 at 3.14 Å) [ZnAs₄ tetrahedron, angles 88 to 121°]", "As1": "5 Zn at 2.48 to 2.66 Å and 4 Rb (2 at 3.43 and 2 at 3.82 Å)", "As2": "5 Zn at 2.49 to 2.66 Å and 4 Rb (2 at 3.48 and 2 at 3.76 Å)"}, "lowest_mixture_of_other_formulas": [{"formula": "RbZn4As3", "space_group": "P4/mmm", "share_of_atoms": 0.727, "formation_energy_eV_per_atom": -0.394, "structure_is_from": "the Materials Project"}, {"formula": "RbZnAs", "space_group": "P6_3/mmc", "share_of_atoms": 0.273, "formation_energy_eV_per_atom": -0.576, "structure_is_by_analogy": true}], "energy_above_that_mixture_meV_per_atom": 4}, "measured": ["Measured at 173 K: a = 11.665 Å, b = 7.095 Å and c = 11.759 Å (Stoyko et al., Inorganic Chemistry, 2012; COD 4330270). The relaxed volume is 0.1% smaller. In the measured cell, the relaxed fractional coordinates put every atom within 0.03 Å of its measured place.", "Measured: volume 22.12 Å³/atom (173 K, diffraction)."], "structure": {"cell": {"a": 11.647, "b": 7.105, "c": 11.745}, "sites": [["Rb", "8e", 0.2174, 0, 0], ["Zn", "4c", 0, 0.0111, 0.25], ["Zn", "8f", 0, 0.344, 0.6082], ["Zn", "8g", 0.1442, 0.3845, 0.25], ["As", "8f", 0, 0.2819, 0.0999], ["As", "8g", 0.1559, 0.7583, 0.25]], "relaxed_in": "r²SCAN", "before_relaxation": {"source": "a measured one from the Crystallography Open Database", "space_group": "Cmcm", "cell": {"a": 11.665, "b": 7.095, "c": 11.759}, "sites": [["Rb", "8e", 0.2177, 0, 0], ["Zn", "4c", 0, 0.0099, 0.25], ["Zn", "8f", 0, 0.346, 0.6087], ["Zn", "8g", 0.1433, 0.3833, 0.25], ["As", "8f", 0, 0.2788, 0.0987], ["As", "8g", 0.1568, 0.7574, 0.25]]}}, "notes_on_the_results": {"notes": ["With a gap as narrow as this crystal's, r²SCAN can put the wrong valley lowest, as it does in Ge.", "Through their 4 As, Zn1 and Zn3 each share edges with 4 Zn, and corners with 8 Zn (Zn–As–Zn 114 to 143°). Through its 4 As, Zn2 shares edges with 5 Zn, and corners with 6 Zn (Zn–As–Zn 129 to 143°). That count leaves out Rb.", "The relaxed crystal is itself among the listed phases, one from the Materials Project, and the Materials Project or the COD lists a sample in its space group.", "No moments survive from a start with parallel spins.", "The band gap is indirect, from a point near k = (0, 0, 0.17) to a point near k = (1, 0.28, 0). The least direct gap lies at Γ. Here k is in the reciprocal axes of the conventional cell.", "At its size, the gap in r²SCAN is typically 20 to 40% too narrow, by our tests, and can be under half the real one."]}, "run_times": {"relaxation_and_ground_state": ["r²SCAN single point, 3 runs (22 atoms): from 25 s (24 k-points, spin-polarised) to 32 s (128 k-points) on 4 vCPUs (Intel Xeon), summing to 86 s.", "r²SCAN relaxation (22 atoms, 48 k-points, 5 steps): 43 s on 4 vCPUs (Intel Xeon 6975P-C).", "r²SCAN single point with band energies, 2 runs (22 atoms, 48 k-points): 35 s (bands at 24 k-points) and 40 s (bands at 55 k-points) on 4 vCPUs.", "Together these used 14 vCPU-minutes."]}}